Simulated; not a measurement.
{"formula": "Pb2Bi2Se5", "space_group": "P-3m1", "property": "refractive index and optical absorption", "method": {"name": "r²SCAN with spin–orbit coupling, by independent particles, with the shift that would give HSE06's gap without the coupling, and without excitons, local fields or phonons", "program": "dft", "known_error": "In our tests it missed 15 measured gaps of compounds of Tl, Pb or Bi by 0.4 eV on average, mostly too low, and eight refractive indices were 4% too high."}, "notes": ["Each transition is smeared by 0.1 eV, which limits how well an onset is placed.", "Local fields would lower the index and the absorption most for light polarised perpendicular to its layers. In our tests on four layered semiconductors, that index less the one within the layers was 0.2 to 0.6 too high, so a large birefringence may be half the real one, and a small one many times too small or of the wrong sign.", "The remaining notes are on the crystal's structure and ground state.", "The ground state's two gaps alone don't show whether spin–orbit coupling has inverted the bands.", "Without spin–orbit coupling, the gap in r²SCAN+rVV10 of a compound of Pb, Bi or Po can be far wider than the real one, as it is in PbTe and Bi₂Te₃.", "With spin–orbit coupling a gap in r²SCAN+rVV10 is usually too narrow, unless the bands are inverted, so it needn't be nearer the real one than the gap without."], "structure": {"cell": {"a": 4.223, "c": 16.877}, "sites": [["Pb", "2d", "1/3", "2/3", 0.1089], ["Bi", "2c", 0, 0, 0.3298], ["Se", "1a", 0, 0, 0], ["Se", "2d", "1/3", "2/3", 0.4186], ["Se", "2d", "1/3", "2/3", 0.7833]], "relaxed_in": "r²SCAN+rVV10", "starting_structure": "a calculated one from the Materials Project"}, "values": {"refractive_index_at_long_wavelengths": 4.75, "electronic_permittivity": 22.5, "refractive_index_at_589_nm": 5.08, "refractive_index_at_589_nm_by_polarisation": {"across c": 5.0, "along c": 5.23}, "birefringence_at_long_wavelengths": 0.31, "birefringence_at_589_nm": 0.223, "abbe_number": null, "onset_of_direct_absorption_at_1_per_μm_eV": 0.51, "onset_above_band_gap_eV": 0.19, "onset_of_direct_absorption_at_10_per_μm_eV": 1.18, "direct_absorption_at_589_nm_per_μm": 58, "efficiency_of_an_ideal_solar_cell_0.5_μm_thick_by_direct_absorption_percent": 5.7}, "ground_state": {"method": "r²SCAN+rVV10", "program": "dft", "energy_above_hull_meV_per_atom": 3, "magnetic_order": "none"}, "notes_on_the_results": {"notes": ["Every transition is moved up by 0.15 eV, which without the coupling would make the least direct gap 0.92 eV, as in HSE06. The coupling narrows r²SCAN's least direct gap by 0.59 eV, to 0.17 eV, which the shift makes 0.32 eV. It narrows r²SCAN's band gap by 0.59 eV, and the same change turns the 0.92 eV in HSE06 into 0.32 eV.", "Some polarisation reaches 1 per μm at 0.47 eV, and at 0.68 eV all of them do, a spread of 0.21 eV. By axis, it is first reached at 0.47 eV across c and 0.68 eV along c.", "Up to 7 eV, the mean ε₂, smoothed, has a peak of 32 at 2.6 eV.", "Light of 589 nm lies above the direct gap, so the index there is the real part of a complex one, which we haven't tested and which can change fast with the wavelength. The mean index doesn't rise from 656 nm to 486, where it is 5.31 and 4.84, so it has no Abbe number.", "Sunlight (AM1.5G) offers 68.6 mA/cm² above the band gap of 0.32 eV, of which a film 500 nm thick on a mirror, with no reflection at its front, absorbs 65.0. With only the radiative loss of a perfect absorber with that gap, a film's efficiency would be 5.7%.", "Without the coupling, by the same functional and shift, absorption would reach 1 per μm at 1.33 eV, which is 0.41 eV above its band gap of 0.92 eV; the spread between polarisations would be 0.11 eV; at 589 nm the absorption would be 16 per μm and the index 5.64; a film's efficiency would be 22.2%."]}, "run_times": {"this_property": ["r²SCAN single point, 2 runs (9 atoms): 4 s (36 k-points) and 9 s (225 k-points) on 4 vCPUs.", "r²SCAN single point with band energies, 2 runs (9 atoms, 144 k-points): 18 s (bands at 5 k-points) and 26 s (bands at 95 k-points) on 4 vCPUs (Intel Xeon).", "HSE06 single point with band energies (9 atoms, 98 k-points, bands at 5 k-points): 29 s on 16 vCPUs (AMD EPYC).", "r²SCAN+SOC single point with band energies (9 atoms, 98 k-points, with a search for the band edges over many further k-points): 11 s on 16 vCPUs (AMD EPYC).", "r²SCAN+SOC ground state and band symmetries (9 atoms, 72 k-points): 33 s on 16 vCPUs (AMD EPYC).", "r²SCAN+SOC single point with independent-particle optics (9 atoms, 225 k-points, 6,075-point k-mesh for the optics, 94 empty bands): 24 min on 32 vCPUs (AMD EPYC).", "r²SCAN single point with independent-particle optics (9 atoms, 225 k-points, 6,075-point k-mesh for the optics, 47 empty bands): 3.1 min on 16 vCPUs (AMD EPYC).", "r²SCAN single point with independent-particle optics (9 atoms, 225 k-points, 47 empty bands): 4.7 min on 4 vCPUs (AMD EPYC).", "Together these used 15 vCPU-hours."]}}